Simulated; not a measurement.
{"formula": "K2CuSb", "space_group": "Cmcm", "property": "large polarons", "method": {"name": "r²SCAN+rVV10, by Fröhlich's model and Feynman's solution of it, from the band masses, the Born charges and the vibrations at Γ, with the response to a field in r²SCAN", "program": "dft", "known_error": "In our tests on six simple semiconductors and halides, the electrons' coupling lay within 20% of the value that follows from measurements in five (listed by Devreese, arXiv:cond-mat/0004497) and was half of it in CuCl (whose measured phonon we took from memory), and holes, edges of d or f bands and compounds of Pb, Bi or Po weren't tested."}, "notes": ["Spin–orbit coupling is left out. Where an edge is made of the levels of Sb, other than s levels, it can change that carrier's mass severalfold, and the other values change with the mass.", "Masses are in electron masses, at the polar phonons' energy from each band edge, and α is the Fröhlich coupling. The model leaves out short-range forces, which can trap a carrier whatever its α.", "Here k is in the reciprocal vectors of the cell that is given.", "The remaining notes are on the crystal's structure and ground state.", "The gap in r²SCAN+rVV10 is typically 20 to 30% too narrow, by our tests."], "caution": "Some of these results are doubtful; see the notes after them.", "structure": {"cell": {"a": 10.451, "b": 7.86, "c": 6.164}, "sites": [["K", "8g", 0.168, 0.3445, 0.25], ["Cu", "4a", 0, 0, 0], ["Sb", "4c", 0, 0.7506, 0.25]], "relaxed_in": "r²SCAN+rVV10", "starting_structure": "a calculated one from the Materials Project"}, "values": {"electron_frohlich_coupling": null, "electron_polaron_binding_meV": null, "electron_polaron_mass_m_e": null, "hole_frohlich_coupling": null, "hole_polaron_binding_meV": null, "hole_polaron_mass_m_e": null, "mean_longitudinal_polar_phonon_meV": null}, "ground_state": {"method": "r²SCAN+rVV10", "program": "dft", "energy_above_hull_meV_per_atom": 30, "magnetic_order": "none"}, "notes_on_the_results": {"notes": ["A vibration at Γ is too near zero to tell whether the crystal would distort. It lies at 15i cm⁻¹, and its kinetic energy is 83% Cu and 14% Sb.", "ε∞ is 6.25. What follows is for the undistorted crystal, and leaves out any vibration that stays imaginary with the long wave's own field. By the others, 1/ε∞ − 1/ε₀, as a mean over directions, is 0.0604. The longitudinal polar modes that screen most lie between 12 and 28 meV. Of all this, only ε∞ counts as a value.", "Electrons, at Γ: the conductivity mass is 0.41, and α uses ⟨√m⟩² = 0.46. Summed over the polar modes, α is 1.26, and with a mean phonon of 16 meV the length √(ħ/2mω) is 23.0 Å. The polaron is bound by 20.0 meV, and its mass is 0.53. By direction and band, the masses run from about 0.22 to 0.78 or more, so one mass stands for them only roughly. None of these numbers for the electrons counts as a value, since the crystal may distort.", "Holes, at the zone-boundary point k = (1, 0, 0): the conductivity mass is 1.5, and α uses ⟨√m⟩² = 1.5. Summed over the polar modes, α is 2.19, and with a mean phonon of 16 meV the length √(ħ/2mω) is 12.9 Å. The polaron is bound by 35.2 meV, and its mass is 2.2. None of these numbers for the holes counts as a value, since the crystal may distort.", "With so narrow a calculated gap, ε∞ and a light band's mass can be far off, and the polarons' values with them."]}, "run_times": {"this_property": ["r²SCAN+rVV10 finite-difference Γ-point phonons with their ground state, 2 runs (8 atoms): 41 s (105 k-points) and 2.0 min (360 k-points) on 16 vCPUs (AMD EPYC).", "r²SCAN DFPT permittivity and Born charges with their ground state (8 atoms, 105 k-points, further k-points of its own for the field's response): 24 s on 16 vCPUs (AMD EPYC).", "r²SCAN+rVV10 single point with band energies, 2 runs (8 atoms, 36 k-points, bands at 49 k-points): 13 to 15 s each on 4 vCPUs (AMD EPYC).", "Together these used 51 vCPU-minutes."]}}